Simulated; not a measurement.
{"formula": "Ge0.5Sn0.5Se", "space_group": "Pnma", "property": "random alloy", "of": {"alloy": "Ge1-xSnxSe", "x": 0.5}, "method": {"name": "r²SCAN+rVV10 on a special quasirandom cell of 96 atoms, at 0 K and without the entropy of mixing; the gap is HSE06's without spin–orbit coupling, self-consistent on one k-point, plus what a dense mesh adds in the end members, and with degenerate band edges averaged", "program": "The DFT code, and icet 4.0 for the arrangement", "known_error": "In our tests on 150 semiconductors to which it gave 1 to 4 eV, HSE06 missed the measured gap by 0.3 eV on average, and was up to about 1 eV too narrow in ionic ones; in 15 alloys, mostly of tetrahedral semiconductors, its bowing was 0.2 eV off on average."}, "notes": ["A point with no name holds a band edge of an end member, and in the alloy may lie on a valley's slope.", "The gap with spin–orbit coupling is HSE06's, less the 0.02 eV that the coupling takes from the end members' gaps in r²SCAN+rVV10, in proportion.", "The distances are means over each shared site's 3 nearest atoms.", "The formation energy is relative to grey Sn, diamond Ge and trigonal Se.", "Coordinates of k are in the reciprocal axes of the conventional cell."], "values": {"band_gap_eV": 1.24, "band_gap_with_spin_orbit_eV": 1.22, "gap_type": "indirect", "valence_top_at": "near k = (0, 0, 0.33)", "conduction_bottom_at": "near k = (0, 0.32, 0)", "least_direct_gap_eV": 1.52, "gaps_to_the_conduction_edge_at_other_points_eV": {"Γ": 1.32, "near k = (0, 0.43, 0.1)": 1.4, "near k = (0, 0.31, 0.23)": 1.44, "near k = (0, 0, 0.16)": 1.44}, "bowing_at_this_x_eV": 0.2, "end_members_gaps_in_this_structure_eV": {"GeSe": 1.36, "SnSe": 1.04}, "mixing_energy_meV_per_atom": 6.3, "interaction_parameter_eV_per_shared_site": 0.05, "formation_energy_eV_per_atom": -0.34, "density_g_per_cm3": 5.69, "volume_Å3_per_atom": 25.49, "volume_above_vegards_law_percent": 0.4, "mean_nearest_neighbour_distances_Å": {"Ge–Se": 2.57, "Sn–Se": 2.76}}, "structure": {"cell": {"a": 11.269, "b": 3.959, "c": 4.571}, "sites": [[{"Ge": 0.5, "Sn": 0.5}, "4c", 0.1211, 0.25, 0.1196], ["Se", "4c", 0.3524, 0.25, 1.0047]], "relaxed_in": "r²SCAN+rVV10", "starting_structure": "one between the relaxed GeSe and SnSe, both begun in the structure of GeSe, which is a measured one from the Crystallography Open Database"}, "ground_state": {"method": "r²SCAN+rVV10", "program": "dft", "energy_above_hull_meV_per_atom": 20}, "notes_on_the_results": {"notes": ["The bowing is of the gap from near k = (0, 0, 0.33) to near k = (0, 0.32, 0), which is 1.53 eV in GeSe and 1.04 in SnSe.", "Among measured and predicted phases the hull is of GeSe (R-3m) and SnSe (Pnma), and lies 14 meV per atom below the end members in this structure, from which the mixing energy is taken.", "The structure is the supercell's average, in GeSe's symmetry, and the atoms lie up to 0.21 Å from its sites. A learned potential took the relaxation's first steps, and DFT finished it.", "The GeSe on the hull lies 29 meV per atom below a measured form, which is in space group Pnma (COD 1528768).", "Another structure of this formula, one from the Materials Project in space group Pmc2_1, lies 1 meV per atom above the crystal, which counts as a tie, and has nearly the same volume."]}, "run_times": {"this_property": ["r²SCAN+rVV10 single point, 4 runs (8 atoms): from 18 s (96 k-points) to 40 s (36 k-points, spin-polarised) on 4 vCPUs, summing to 1.7 min.", "r²SCAN+rVV10 relaxation, 2 runs (8 atoms): 1.9 min (80 k-points, 9 steps) and 2.0 min (50 k-points, 11 steps) on 4 vCPUs.", "r²SCAN+rVV10 relaxation, 3 runs: from 31 s (8 atoms, 210 k-points, 9 steps) to 32 min (96 atoms, 2×2×2 k-mesh, 7 steps) on 16 vCPUs (AMD EPYC), summing to 34 min.", "r²SCAN+rVV10 single point with band energies, 7 runs (8 atoms): from 8 s (60 k-points, bands at 11 k-points) to 46 s (60 k-points, bands at 84 k-points) on 4 vCPUs, summing to 2.0 min.", "r²SCAN+rVV10 single point with band energies, 2 runs: 4 s (8 atoms, 48 k-points, bands at 84 k-points) and 8.9 min (96 atoms, 1 k-point, bands at 8 k-points) on 16 vCPUs (AMD EPYC).", "The learned potential PET-MAD, first guess at the structure, which DFT may not use (8 atoms): 10 s on 4 vCPUs (Intel Xeon).", "The learned potential PET-MAD, relaxations of the shaken end members, with the choice of their supercell (96 atoms): 34 s on 4 vCPUs (Intel Xeon).", "HSE06 single point with band energies, 4 runs (8 atoms, bands at 7 k-points): from 1.8 min (72 k-points) to 3.6 min (108 k-points) on 16 vCPUs, summing to 11 min.", "icet and the learned potential PET-MAD, search for a special quasirandom structure, and its relaxation to start DFT from (96 atoms): 57 s on 4 vCPUs (Intel Xeon).", "r²SCAN+rVV10+SOC single point with band energies, 2 runs (8 atoms, 12 k-points, bands at 7 k-points): 60 to 72 s each on 4 vCPUs (Intel Xeon).", "HSE06 single point with unfolded bands (96 atoms, 1 k-point, bands at 6 k-points): 57 min on 32 vCPUs (AMD EPYC).", "Together these used 46 vCPU-hours.", "Its runs, timed or not, include those on its pure end members."]}}